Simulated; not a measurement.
{"formula": "C6H2CdN2O4", "space_group": "P2_1/c", "property": "orbital make-up of the electronic states", "method": {"name": "r²SCAN+rVV10, with Löwdin's projections of the states", "program": "our DFT code", "known_error": "In our tests on 61 crystals, our DFT code and VASP agreed within 0.05 eV on a centre and 1 point on a share nine times in ten, but another choice of orbitals often changes a share by 10 to 60% of itself, and typically moves a centre by 0.1 eV, or by 0.3 for an early metal's d and 0.7 for a metal's p."}, "notes": ["Our DFT code projects the states on free atoms' orbitals, made orthogonal by Löwdin's method, and our own script averages over energy, so counts and shares are approximate.", "A shell's centre is the mean energy of the middle 80% of its filled states, over all its element's atoms, and its marks are the means around their 10% and 90% points. Its count includes its share of the bonds, so a formally empty shell has one too.", "In our tests against measurement (in arXiv:1505.05245 and arXiv:2007.11150), r²SCAN put the d states of Zn and Cd 1.6 to 3.2 eV too high.", "Energies are from the valence-band top, and states are counted down to −12 eV, or −17 for Cd 4d. A shell may have gaps between its marks, so its centre is a mean and needn't be a level. Weight in a distant band can pull a mark far out, and the centre too.", "The shares of the highest filled and the lowest empty state are means over any states that are degenerate with them. Those within 0.3 eV can differ, since a flatter band nearby can outweigh that state.", "The rest of the states lies in shells that aren't named, such as most elements' outer s, or in no orbital, as between the atoms. Most metals' empty p shells aren't projected on, so their neighbours' counts and shares take in part of that weight.", "The remaining notes are on the crystal's structure and ground state.", "Another structure of this formula may hold other molecules, as an isomer does, and then isn't a form of the same compound.", "The gap in r²SCAN+rVV10 is typically 20 to 30% too narrow, by our tests."], "caution": "Some of these results are doubtful; see the notes after them.", "structure": {"cell": {"a": 10.48, "b": 7.744, "c": 8.597, "beta": 113.17}, "sites": [["Cd", "4e", 0.1423, 0.1386, 0.4664], ["C", "4e", 0.0857, 0.7405, 0.4016], ["C", "4e", 0.221, 0.7342, 0.8813], ["C", "4e", 0.2592, 0.0559, 0.8642], ["C", "4e", 0.2956, 0.63, 0.3507], ["C", "4e", 0.3692, 0.5414, 0.8377], ["C", "4e", 0.4402, 0.6777, 0.8028], ["O", "4e", 0.0052, 0.6262, 0.317], ["O", "4e", 0.0637, 0.6539, 1.0012], ["O", "4e", 0.2338, 0.097, 0.9903], ["O", "4e", 0.2609, 0.1592, 0.7523], ["N", "4e", 0.262, 0.5708, 0.8802], ["N", "4e", 0.4051, 0.6585, 0.3116], ["H", "4e", 0.3965, 0.0918, 0.329], ["H", "4e", 0.4723, 0.1521, 0.7316]], "relaxed_in": "r²SCAN+rVV10", "starting_structure": "a measured one from the Crystallography Open Database"}, "values": {"filled_shells": {"Cd 4d": {"electrons_per_atom": 10.0, "centre_eV": -6.07, "lower_mark_eV": -7.1, "upper_mark_eV": -4.3}, "C 2p": {"electrons_per_atom": 2.4, "centre_eV": -5.61, "lower_mark_eV": -10.5, "upper_mark_eV": -1.0}, "O 2p": {"electrons_per_atom": 4.8, "centre_eV": -2.99, "lower_mark_eV": -7.1, "upper_mark_eV": -0.4}, "N 2p": {"electrons_per_atom": 3.6, "centre_eV": -4.08, "lower_mark_eV": -9.6, "upper_mark_eV": -0.6}, "H 1s": {"electrons_per_atom": 0.7, "centre_eV": -5.96, "lower_mark_eV": -10.5, "upper_mark_eV": -3.0}}, "shares_within_0.3_eV_of_the_valence_band_top_percent": {"O 2p": 50, "N 2p": 21, "C 2p": 18, "Cd 4d": 2, "H 1s": 1, "the rest": 8}, "shares_within_0.3_eV_of_the_conduction_band_bottom_percent": {"N 2p": 45, "C 2p": 44, "O 2p": 6, "the rest": 4}, "shares_of_the_highest_filled_state_percent": {"O 2p": 37, "N 2p": 27, "C 2p": 22, "Cd 4d": 2, "H 1s": 1, "the rest": 10}, "shares_of_the_lowest_empty_state_percent": {"N 2p": 44, "C 2p": 44, "O 2p": 6, "the rest": 6}}, "ground_state": {"method": "r²SCAN+rVV10", "program": "our DFT code", "energy_above_hull_meV_per_atom": 225, "magnetic_order": "none"}, "notes_on_the_results": {"notes": ["What a shell has below the lowest energy that is counted, as in the 2s bands of N, O and F, is left out, so its count can be short. That limit may run through a band here, so the marks and centres of C 2p and H 1s may depend on it.", "The remaining notes are on the crystal's structure and ground state.", "Its volume ends 5% smaller than in the measured structure from which it began. The calculation leaves out thermal and zero-point expansion.", "Another structure of this formula, a measured one (COD 2016929) in space group P2_1/c too but with its atoms arranged differently, lies 23 meV per atom below the crystal."]}, "run_times": {"this_property": ["Our DFT code, r²SCAN+rVV10 single point with density of states (60 atoms, 48 k-points, 294-point k-mesh for the density of states): 88 s on 16 vCPUs (AMD EPYC)."]}}